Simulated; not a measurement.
{"material": "amorphous SiO₂/largely crystalline HfO₂ with an oxide layer of 75% Cs and 25% Pb", "family": "dipole layers between amorphous silica and largely crystalline hafnia", "design": {"dopant": "Cs", "codopant": "Pb", "share": 25}, "added_cations_1e14_per_cm2": {"Cs": 5.44, "Pb": 1.81}, "method": "Learned potentials made this structure. NEP89 quenched the two films, and PET-MAD relaxed them, and then, with every mass set to 25 u, melted the middle of the stack at 5000 K, held it at 3200 K for 4.5 ps, cooled it to 1400 K in 9 ps and then to 100 K, and relaxed it. r²SCAN at 500 eV (PAW, Γ point, dipole correction) then relaxed it for up to 12 steps, towards 0.12 eV/Å. Atoms tagged 0 stayed where the potentials put them, and those tagged 2 moved as one body. The undoped stacks' and crystalline oxides' values were calculated beforehand in the DFT code, with the same PAW files. A threshold shift is the vacuum step of a blank, which is the same stack with a layer of HfO₂, less this stack's.", "check_against_measurements": "This method missed its check: for six elements, differences between mean shifts were 0.32 V off, where 0.25 was allowed and predicting no change gives 0.44. That supports a large change's direction, and not its size. The other quantities are unchecked. No measured shift was compared for Cs. No measured shift was compared for Pb.", "limits": "There is no silicon channel, gate metal or fixed charge, and the layer was put at the interface by hand. The potentials have no explicit long-range electrostatics. PET-MAD's energies favour large dipoles more than r²SCAN's do, so it probably exaggerates differences between layers. The slab's free faces can set its gap. The melt's height is fixed by an assumed volume for each oxide, which the added thickness mostly repeats.", "note": "This is one small glass. Its step scatters from glass to glass by 0.6 to 1.2 V, depending on the layer, so only the mean of many is a prediction. A state's shares are as the DFT code divides it among the atoms, and another division would give other shares.", "zero_of_the_shifts": "The blank only adds HfO₂ to HfO₂, which should shift nothing, yet its vacuum step lies 0.26 ± 0.05 V from that of the stack with no layer, for an unknown cause. So the zero of these shifts is unsure by about that much, and those from the blank were mostly more negative than the measured ones.", "threshold_shift_of_all_cells_V": {"mean": -2.036, "standard_error": 0.105, "cells": 127, "mean_from_the_stack_with_no_layer": -1.767}, "r2SCAN": {"vacuum_step_hafnia_less_silica_eV": -0.151, "slab_gap_eV": 3.526, "highest_filled_state_shares": {"O": 0.73, "Si": 0.03, "Hf": 0.02, "Cs": 0.01, "Pb": 0.2}, "lowest_empty_state_shares": {"O": 0.44, "Si": 0.02, "Hf": 0.07, "Cs": 0.44, "Pb": 0.03}, "threshold_shift_V": -1.369, "largest_force_left_eV_per_angstrom": 0.101, "dopants": {"Cs": {"effective_coordination_number": 5.41, "oxygen_bond_angstrom": 3.097, "share_of_its_oxygens_on_Si": 0.6, "share_of_its_oxygens_on_Hf": 0.46}, "Pb": {"effective_coordination_number": 3.39, "oxygen_bond_angstrom": 2.298, "share_of_its_oxygens_on_Si": 0.86, "share_of_its_oxygens_on_Hf": 0.14}}, "Si_O_Si_bridges": 43, "oxygens_on_one_Si": 10, "O_O_bonds": 0}, "structure_from_the_learned_potentials": {"cell_angstrom": [10.5, 10.5, 31.0], "elements": "O Si O Si O O O Si O O Si Si O O Si Si O Si O Si O O O O O O Si O O Si Si O Si O O O O O O O O O Si O Si Si Si Si O O O O O O O O Si Si O O O O Si Si O O Si O O O O Si O O Hf O Hf O O O O O O O Hf Hf O Hf O O O O O O O O O O O Hf O Hf O O O Hf Hf O Hf O Hf O O O O Hf O O O O O Hf Hf Hf O Hf O Hf O O O O O Hf Hf O Hf Hf Hf O Hf O Hf O O O Cs O Cs Cs Pb Cs Cs Cs O Pb O", "tags": "1001101011100111000101100011100111001000000110010111100010001011001111101211211111111112221221112222222121112221222121212221111122212112222111221111111111111", "positions_angstrom": [[8.68, 1.839, 11.061], [8.084, 5.656, 6.91], [2.458, 1.23, 8.106], [0.602, 10.405, 19.882], [4.368, 6.193, 10.213], [4.621, 7.228, 5.815], [2.601, 3.052, 10.138], [8.967, 0.831, 7.494], [3.837, 7.261, 12.488], [5.728, 8.266, 10.798], [3.051, 3.496, 11.632], [7.81, 8.662, 7.112], [7.625, 8.585, 8.745], [8.379, 6.529, 10.93], [2.331, 6.519, 12.356], [6.615, 9.2, 9.834], [8.011, 5.58, 8.538], [2.859, 3.557, 6.077], [8.404, 7.239, 6.583], [7.834, 6.629, 12.444], [5.014, 1.647, 7.553], [7.95, 8.234, 12.75], [0.863, 10.374, 18.252], [6.356, 9.006, 6.48], [0.539, 3.223, 8.275], [4.599, 8.04, 8.278], [6.079, 2.937, 11.403], [9.544, 4.281, 10.342], [6.207, 6.311, 12.405], [5.016, 5.669, 6.229], [3.93, 6.607, 8.705], [7.323, 10.185, 10.869], [1.211, 7.404, 9.541], [2.516, 4.982, 11.926], [9.648, 1.973, 6.546], [4.716, 5.544, 7.807], [1.064, 0.832, 10.715], [10.43, 6.488, 9.262], [6.643, 5.344, 6.145], [5.637, 10.237, 9.068], [2.336, 6.854, 8.462], [2.965, 3.714, 7.688], [6.07, 1.26, 8.7], [7.352, 3.905, 11.682], [5.061, 6.954, 11.456], [10.417, 3.417, 6.756], [4.815, 8.59, 6.749], [9.24, 9.245, 12.715], [9.85, 0.458, 8.789], [9.8, 9.465, 11.214], [8.459, 0.166, 13.157], [2.694, 2.49, 12.804], [1.643, 7.271, 11.103], [3.967, 4.629, 5.482], [7.546, 1.38, 8.052], [0.984, 8.976, 9.354], [7.725, 0.839, 11.879], [3.644, 0.997, 6.964], [3.87, 9.921, 6.534], [9.304, 4.615, 6.525], [4.706, 3.672, 11.724], [1.226, 3.705, 5.773], [9.096, 5.714, 9.742], [8.951, 3.39, 11.547], [8.76, 9.914, 6.706], [3.258, 1.998, 5.717], [0.165, 10.255, 10.014], [6.377, 1.631, 12.394], [5.952, 2.29, 9.928], [8.6, 5.886, 13.619], [9.829, 3.301, 12.863], [2.073, 2.758, 8.641], [8.713, 6.275, 17.894], [3.267, 9.15, 23.696], [8.436, 1.895, 19.579], [3.78, 8.228, 18.669], [1.515, 8.035, 23.982], [1.145, 5.014, 21.31], [6.949, 8.315, 19.882], [5.332, 8.013, 21.844], [0.242, 1.366, 15.52], [1.713, 2.601, 21.964], [4.593, 2.962, 21.898], [2.133, 10.279, 20.502], [3.364, 1.396, 21.361], [3.085, 4.355, 21.274], [6.356, 5.706, 19.752], [10.266, 0.122, 25.084], [8.514, 4.22, 25.51], [5.013, 4.219, 25.518], [1.528, 7.956, 21.948], [8.517, 1.414, 25.459], [1.518, 9.474, 25.508], [3.051, 2.907, 19.915], [8.794, 1.299, 17.717], [4.154, 5.383, 17.294], [10.265, 9.15, 23.695], [8.514, 9.472, 25.51], [5.015, 6.663, 25.461], [3.267, 5.37, 25.086], [10.262, 1.373, 23.5], [3.267, 0.119, 25.087], [1.512, 6.664, 25.453], [8.779, 5.85, 20.903], [1.511, 1.415, 25.457], [10.043, 0.179, 16.816], [8.193, 4.897, 19.202], [8.602, 2.879, 21.681], [6.766, 0.12, 25.087], [3.268, 3.9, 23.696], [8.514, 2.784, 23.984], [6.23, 7.567, 17.214], [6.761, 3.901, 23.697], [3.267, 1.373, 23.504], [5.016, 9.471, 25.514], [10.466, 3.342, 21.255], [6.76, 6.624, 23.505], [1.675, 6.58, 13.787], [6.763, 9.152, 23.694], [8.762, 9.099, 16.665], [10.265, 6.622, 23.5], [8.514, 8.035, 23.984], [6.764, 5.369, 25.088], [10.311, 7.332, 21.179], [7.232, 3.253, 18.779], [7.872, 8.042, 18.062], [8.351, 8.132, 21.934], [4.906, 6.582, 18.473], [1.518, 4.222, 25.51], [3.266, 6.623, 23.503], [5.019, 1.414, 25.463], [7.425, 0.396, 20.198], [8.517, 6.661, 25.454], [2.708, 7.878, 20.291], [6.898, 6.786, 21.374], [10.266, 3.898, 23.695], [5.015, 8.033, 23.986], [1.517, 2.784, 23.983], [10.266, 5.37, 25.084], [10.425, 1.353, 20.258], [6.535, 9.766, 21.449], [4.831, 0.107, 21.096], [5.014, 2.783, 23.987], [6.764, 1.375, 23.503], [3.67, 6.052, 20.287], [10.291, 8.834, 13.832], [8.492, 3.387, 15.44], [1.067, 7.174, 19.567], [3.857, 0.647, 17.934], [1.449, 4.845, 17.739], [0.702, 1.435, 13.124], [3.521, 10.385, 11.268], [4.421, 4.755, 14.654], [6.086, 9.125, 14.777], [9.821, 3.712, 19.379], [10.277, 6.889, 14.838], [10.103, 9.184, 20.285]]}, "structure_after_r2SCAN": {"cell_angstrom": [10.5, 10.5, 31.0], "elements": "O Si O Si O O O Si O O Si Si O O Si Si O Si O Si O O O O O O Si O O Si Si O Si O O O O O O O O O Si O Si Si Si Si O O O O O O O O Si Si O O O O Si Si O O Si O O O O Si O O Hf O Hf O O O O O O O Hf Hf O Hf O O O O O O O O O O O Hf O Hf O O O Hf Hf O Hf O Hf O O O O Hf O O O O O Hf Hf Hf O Hf O Hf O O O O O Hf Hf O Hf Hf Hf O Hf O Hf O O O Cs O Cs Cs Pb Cs Cs Cs O Pb O", "tags": "1001101011100111000101100011100111001000000110010111100010001011001111101211211111111112221221112222222121112221222121212221111122212112222111221111111111111", "positions_angstrom": [[8.66, 1.858, 11.044], [8.084, 5.656, 6.91], [2.458, 1.23, 8.106], [0.451, 10.53, 19.873], [4.379, 6.188, 10.207], [4.621, 7.228, 5.815], [2.586, 3.07, 10.14], [8.967, 0.831, 7.494], [3.847, 7.242, 12.482], [5.731, 8.26, 10.794], [3.03, 3.5, 11.644], [7.81, 8.662, 7.112], [7.625, 8.585, 8.745], [8.39, 6.55, 10.934], [2.325, 6.528, 12.364], [6.614, 9.202, 9.839], [8.011, 5.58, 8.538], [2.859, 3.557, 6.077], [8.404, 7.239, 6.583], [7.851, 6.658, 12.453], [5.014, 1.647, 7.553], [7.956, 8.264, 12.748], [0.744, 10.52, 18.247], [6.356, 9.006, 6.48], [0.539, 3.223, 8.275], [4.599, 8.04, 8.278], [6.058, 2.954, 11.39], [9.538, 4.289, 10.343], [6.226, 6.321, 12.41], [5.016, 5.669, 6.229], [3.93, 6.607, 8.705], [7.315, 10.196, 10.867], [1.211, 7.405, 9.542], [2.488, 4.981, 11.952], [9.648, 1.973, 6.546], [4.716, 5.544, 7.807], [1.083, 0.836, 10.704], [10.43, 6.488, 9.262], [6.643, 5.344, 6.145], [5.637, 10.237, 9.068], [2.336, 6.854, 8.462], [2.965, 3.714, 7.688], [6.07, 1.26, 8.7], [7.329, 3.926, 11.649], [5.074, 6.943, 11.456], [10.417, 3.417, 6.756], [4.815, 8.59, 6.749], [9.235, 9.284, 12.704], [9.85, 0.458, 8.789], [9.787, 9.484, 11.196], [8.45, 0.199, 13.144], [2.684, 2.486, 12.814], [1.656, 7.274, 11.096], [3.967, 4.629, 5.482], [7.546, 1.38, 8.052], [0.984, 8.976, 9.354], [7.709, 0.861, 11.867], [3.644, 0.997, 6.964], [3.87, 9.921, 6.534], [9.304, 4.615, 6.525], [4.683, 3.684, 11.716], [1.226, 3.705, 5.773], [9.094, 5.723, 9.748], [8.923, 3.405, 11.542], [8.76, 9.914, 6.706], [3.258, 1.998, 5.717], [0.175, 10.263, 10.013], [6.36, 1.65, 12.381], [5.933, 2.3, 9.917], [8.63, 5.933, 13.626], [9.772, 3.325, 12.874], [2.073, 2.758, 8.641], [8.529, 6.376, 17.859], [3.09, 9.272, 23.715], [8.269, 2.017, 19.595], [3.634, 8.379, 18.752], [1.338, 8.157, 24.001], [0.983, 5.116, 21.3], [6.786, 8.431, 19.892], [5.162, 8.136, 21.851], [0.124, 1.442, 15.478], [1.55, 2.717, 21.981], [4.421, 3.066, 21.92], [1.961, 10.39, 20.526], [3.192, 1.497, 21.386], [2.917, 4.442, 21.291], [6.2, 5.838, 19.762], [10.088, 0.244, 25.104], [8.337, 4.342, 25.53], [4.836, 4.341, 25.537], [1.335, 8.106, 21.967], [8.34, 1.536, 25.478], [1.34, 9.596, 25.527], [2.885, 2.997, 19.926], [8.698, 1.419, 17.728], [4.025, 5.6, 17.266], [10.087, 9.272, 23.714], [8.337, 9.594, 25.529], [4.837, 6.784, 25.48], [3.089, 5.492, 25.106], [10.085, 1.494, 23.519], [3.09, 0.241, 25.106], [1.335, 6.786, 25.472], [8.614, 6.004, 20.889], [1.334, 1.537, 25.476], [9.917, 0.286, 16.821], [8.023, 5.026, 19.202], [8.418, 2.994, 21.675], [6.588, 0.242, 25.106], [3.09, 4.022, 23.715], [8.336, 2.906, 24.004], [6.092, 7.762, 17.25], [6.584, 4.023, 23.716], [3.09, 1.495, 23.524], [4.838, 9.593, 25.533], [10.298, 3.453, 21.281], [6.582, 6.746, 23.524], [1.668, 6.648, 13.791], [6.585, 9.273, 23.714], [8.652, 9.199, 16.67], [10.088, 6.744, 23.519], [8.336, 8.157, 24.003], [6.586, 5.491, 25.108], [10.141, 7.478, 21.173], [7.079, 3.372, 18.769], [7.755, 8.171, 18.093], [8.175, 8.274, 21.949], [4.766, 6.749, 18.505], [1.341, 4.344, 25.529], [3.089, 6.745, 23.522], [4.841, 1.536, 25.482], [7.245, 0.508, 20.169], [8.339, 6.783, 25.473], [2.572, 7.973, 20.37], [6.746, 6.913, 21.395], [10.089, 4.02, 23.714], [4.838, 8.155, 24.005], [1.34, 2.906, 24.002], [10.089, 5.492, 25.103], [10.263, 1.47, 20.261], [6.37, 9.89, 21.457], [4.667, 0.224, 21.092], [4.837, 2.905, 24.006], [6.586, 1.497, 23.522], [3.512, 6.145, 20.299], [10.308, 8.912, 13.808], [8.453, 3.539, 15.513], [0.938, 7.292, 19.599], [3.819, 0.665, 17.997], [1.366, 4.865, 17.851], [0.637, 1.489, 13.184], [3.49, 10.349, 11.35], [4.318, 4.771, 14.71], [5.999, 9.133, 14.755], [9.64, 3.838, 19.407], [10.271, 6.998, 14.872], [9.928, 9.31, 20.23]]}, "run_times": ["melt and quench of 2 cells with the learned potential PET-MAD, 64 runs (157 atoms): 2,016 to 4,639 s each on 4 vCPUs (AMD EPYC, Intel Xeon).", "r²SCAN relaxation, 127 runs (157 atoms): 111 to 1,214 s each on 16 vCPUs (AMD EPYC, Intel Xeon).", "HSE06 single point, 4 runs (157 atoms): 427 to 659 s each on 16 vCPUs (AMD EPYC)."]}